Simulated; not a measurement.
{"formula": "ZnS", "space_group": "P6_3mc", "property": "Seebeck coefficient against doping and temperature", "of": {"carriers": "electrons"}, "method": {"name": "Boltzmann equation at a constant relaxation time, on r²SCAN's bands with spin–orbit coupling", "program": "The DFT code and BoltzTraP2 26.3.1", "known_error": "In our only tests with gaps over 1 eV in r²SCAN, on three oxides and TiCoSb, whose gaps reach 2.2 eV, it fell short of all 14 measured coefficients, typically by a third. Our checks add no k-points between the lines that a note describes, so a value can occasionally be off by several times what they show, above all where many bands cross near an edge, as in a supercell."}, "notes": ["Each mass is that of one parabolic band with as many electrons and the same conductivity or Seebeck coefficient.", "The values without an axis are for grains of all orientations side by side.", "While one sign of carrier conducts, the coefficient depends on how the relaxation time changes with energy, and not on its length. The second set of values has scattering in proportion to the density of states, which in doped crystals missed measurements by more, nearly always falling short, and sometimes had the wrong sign.", "The highest power factor is sought among the dopings of 10¹⁷ to 10²¹ per cm³ that give the coefficient the carriers' own sign, and leave the Fermi level within 0.5 eV of the gap.", "Doping only moves the Fermi level in the static crystal's bands, which is crude at 10²¹ per cm³. Phonon drag and polarons are left out, and whether the crystal can be so doped or so heated isn't calculated.", "The remaining notes are on the crystal's structure and ground state.", "The gap in r²SCAN is typically 20 to 30% too narrow, by our tests."], "values": {"net_doping_per_cm3": [1e+18, 1e+19, 1e+20, 1e+21], "seebeck_coefficient_microvolt_per_K": {"300 K": [-287, -116, -31, null], "600 K": [-378, -190, -61, null], "900 K": [-433, -241, -89, null]}, "seebeck_coefficient_with_scattering_by_density_of_states_microvolt_per_K": {"300 K": [-242, null, -14, null], "600 K": [-327, -143, -28, null], "900 K": [-378, -187, -45, null]}, "seebeck_coefficient_by_axis_microvolt_per_K": {"a": {"300 K": [-287, -116, -30, null], "600 K": [-378, -190, -60, null], "900 K": [-432, -240, -88, null]}, "c": {"300 K": [-287, null, null, null], "600 K": [-378, -191, null, null], "900 K": [-434, -242, null, null]}}, "conductivity_over_relaxation_time_1e18_per_ohm_m_s": {"300 K": [0.14, 1.3, 11, null], "600 K": [0.13, 1.3, 11, null], "900 K": [0.12, 1.2, 10, null]}, "conductivity_over_relaxation_time_by_axis_1e18_per_ohm_m_s": {"a": {"300 K": [0.13, 1.3, 11, null], "600 K": [0.13, 1.2, 10, null], "900 K": [0.12, 1.2, 10, null]}, "c": {"300 K": [0.14, 1.4, null, null], "600 K": [0.13, 1.3, null, null], "900 K": [0.13, 1.2, null, null]}}, "fermi_level_above_the_conduction_band_bottom_eV": {"300 K": [-0.02, 0.07, 0.34, null], "600 K": [-0.1, 0.05, 0.33, null], "900 K": [-0.2, 0.0, 0.32, null]}, "conductivity_mass_in_electron_masses": {"300 K": [0.21, 0.21, 0.26, null], "600 K": [0.22, 0.22, 0.27, null], "900 K": [0.23, 0.24, 0.27, null]}, "seebeck_mass_in_electron_masses": {"300 K": [0.2, 0.2, 0.23, null], "600 K": [0.2, 0.21, 0.22, null], "900 K": [0.21, 0.21, 0.23, null]}, "highest_power_factor_over_relaxation_time_1e10_W_per_m_K2_s": {"300 K": 1.8, "600 K": null, "900 K": 8.9}, "doping_at_that_power_factor_per_cm3": {"300 K": 7e+18, "600 K": null, "900 K": 4e+19}, "seebeck_coefficient_at_that_power_factor_microvolt_per_K": {"300 K": -136, "600 K": null, "900 K": -136}, "gap_of_these_bands_eV": 2.71}, "structure": {"cell": {"a": 3.81, "c": 18.689}, "sites": [["Zn", "2a", 0, 0, 0], ["Zn", "2b", "1/3", "2/3", 0.1668], ["Zn", "2b", "1/3", "2/3", 0.8332], ["S", "2a", 0, 0, 0.1251], ["S", "2b", "1/3", "2/3", 0.2916], ["S", "2b", "1/3", "2/3", 0.9581]], "relaxed_in": "r²SCAN", "starting_structure": "a calculated one from the Materials Project"}, "ground_state": {"method": "r²SCAN", "program": "dft", "energy_above_hull_meV_per_atom": 0, "magnetic_order": "none"}, "notes_on_the_results": {"notes": ["The bands have a gap of 2.71 eV, against a gap of 2.73 eV without spin–orbit coupling.", "The sums count the calculated bands' states within 1.2 eV of the band edges, with BoltzTraP2's limit on the Fermi function's argument (fd._FD_XMAX) set to 60. For the second set, our script finds the mean squared velocity at each energy in bins of 0.005 meV, on up to eight randomly shifted k-meshes.", "BoltzTraP2 interpolated the bands from 149 k-points that symmetry leaves distinct, and misses further points near the edges by about 2 meV. The crystal's lattice planes lie up to 18.7 Å apart, so each k-point near a band edge was put on a line of 16 across the zone, at right angles to those planes. As a check, the sums were repeated with lines of half as many, and with a Fourier series that is smoother from one line to the next, each time with other random shifts. That changes the given tables of Seebeck coefficients and conductivities by 5% or less, with a coefficient's size taken as at least 86 μV/K and at most 500. Any that it changes by over 5%, or doesn't give, is null, as is an axis's coefficient wherever its conductivity is. So is any mass or power factor that rests on one, or itself changes by over 10%, or whose best doping isn't settled.", "A Seebeck coefficient is also null where the Fermi level would lie over 0.5 eV beyond the gap, which wasn't calculated."]}, "run_times": {"this_property": ["r²SCAN+SOC single point with band energies, 3 runs (12 atoms, 72 k-points): from 12 s (bands at 14 k-points) to 20 s (bands at 28 k-points) on 16 vCPUs (AMD EPYC), summing to 49 s.", "r²SCAN+SOC single point with band energies (12 atoms, 72 k-points, bands at 102 k-points): 3.8 min on 4 vCPUs (Intel Xeon).", "BoltzTraP2, band interpolation and Boltzmann transport, 3 runs (12 atoms, 38 bands): from 34 s (89 irreducible k-points) to 72 s (149 irreducible k-points) on 4 vCPUs (AMD EPYC), summing to 2.8 min.", "Together these used 40 vCPU-minutes."]}}